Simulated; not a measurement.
{"formula": "LuCoC2", "space_group": "Amm2", "property": "sound speeds, the Debye temperature, and rough estimates of the thermal conductivity", "method": {"name": "Christoffel's equation for sound, starting from the crystal as relaxed in r²SCAN", "program": "dft", "run_in": "r²SCAN", "by_quantity": ["Debye temperature, longitudinal speed of sound, transverse speed of sound: r²SCAN, from the elastic constants"], "in_general": "The elastic constants, from strained cells in the ground state's own method, give the speeds and the Debye temperature. Cahill's model gives the conductivity of a glass, and Slack's formula a rough one for the crystal, with no scattering calculated and the anharmonicity guessed from Poisson's ratio. In our test on 51 measured crystals, with r²SCAN's elastic constants, Slack's was typically off by a factor of 2.6, either way. The ground state's own program gives the stresses. Our own scripts fit the elastic constants to them, and apply the published formulas."}, "structure": {"cell": {"a": 3.435, "b": 4.442, "c": 5.911}, "sites": [["Lu", "2a", 0, 0, 0], ["Co", "2b", 0.5, 0, 0.3833], ["C", "4e", 0.5, 0.1549, 0.6928]], "relaxed_in": "r²SCAN", "starting_structure": "a calculated one from the Materials Project"}, "values": {"longitudinal_sound_speed_of_a_polycrystal_in_km/s": 5.92, "shear_sound_speed_of_a_polycrystal_in_km/s": 3.37, "Debye_mean_of_the_sound_speeds_in_km/s": 3.71, "highest_sound_speed_in_any_direction_in_km/s": 7.0, "lowest_sound_speed_in_any_direction_in_km/s": 3.08, "acoustic_impedance_of_a_polycrystal_in_MRayl": 56.2, "Debye_temperature_from_the_elastic_constants_in_K": 492, "least_lattice_thermal_conductivity_at_300_K_by_Cahill's_model_in_W/(m_K)": 1.19, "lattice_thermal_conductivity_at_300_K_by_Slack's_formula_in_W/(m_K)": null}, "notes_on_the_results": {"notes": ["Sound, from the elastic constants by the DFT code's r²SCAN: in a polycrystal 5.92 km/s lengthwise and 3.37 in shear, from a bulk modulus of 189 GPa, a shear modulus of 108 GPa and a density of 9.50 g/cm³. Its acoustic impedance is 56.2 MRayl.", "The three waves' speeds in km/s are 5.00, 3.10 and 3.08 along a; 6.89, 3.98 and 3.10 along b; 6.24, 3.98 and 3.08 along c. Over all directions they range from 3.08 to 7.00.", "Debye temperature: 492 K, from a mean speed of 3.71 km/s, which is over the single crystal's directions and weights the slowest waves most.", "Cahill's model gives 1.19 W/(m K) at 300 K for the conductivity that its lattice would have as a glass, which is roughly the least that it could have.", "In r²SCAN it is a metal, whose electrons carry and scatter heat, so Slack's estimate is left out."]}, "run_times": {"this_calculation": ["r²SCAN relaxation in a fixed cell for the elastic constants, 6 runs (4 atoms, 8,400 k-points, 5 steps): 3.4 to 4.1 min each on 16 vCPUs (AMD EPYC), summing to 23 min."]}}